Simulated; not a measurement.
{"formula": "RbPaSeS2", "space_group": "P4/mmm", "property": "band gap", "method": {"name": "HSE06, without phonons or spin–orbit coupling, but for the values that name the coupling", "program": "dft", "known_error": "In our three tests on gaps that end in an empty f level, HSE06 without spin–orbit coupling lay 0 to 1.1 eV above the measured optical gap."}, "notes": ["The change that spin–orbit coupling makes to the gap is from HSE06 made self-consistent with it.", "The remaining notes are on the crystal's structure and ground state.", "Few compounds of Pa have been made, so a missing competing phase is likelier than usual."], "structure": {"cell": {"a": 5.226, "c": 5.499}, "sites": [["Rb", "1a", 0, 0, 0], ["Pa", "1d", 0.5, 0.5, 0.5], ["Se", "1c", 0.5, 0.5, 0], ["S", "2e", 0, 0.5, 0.5]], "relaxed_in": "r²SCAN+rVV10", "starting_structure": "a calculated one from the Alexandria database"}, "values": {"band_gap_eV": 1.86, "gap_type": "direct", "valence_top_at": "A", "conduction_bottom_at": "A", "least_direct_gap_eV": 1.86, "band_gap_with_spin_orbit_eV": 1.56, "least_direct_gap_with_spin_orbit_eV": 1.56}, "ground_state": {"method": "r²SCAN+rVV10", "program": "dft", "energy_above_hull_meV_per_atom": 5, "band_gap_eV": 1.29, "band_gap_with_spin_orbit_eV": 0.97, "magnetic_order": "none"}, "run_times": {"this_property": ["HSE06 single point with band energies (5 atoms, 5×5×5 k-mesh, bands at 7 k-points): 55 s on 16 vCPUs (AMD EPYC).", "HSE06 single point (5 atoms, 32 k-points): 12 s on 16 vCPUs (AMD EPYC).", "HSE06+SOC single point (5 atoms, 32 k-points): 36 s on 16 vCPUs (AMD EPYC).", "Together these used 27 vCPU-minutes."]}}